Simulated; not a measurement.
{"formula": "WSCl4", "space_group": "P-1", "property": "Bader charges", "method": {"name": "r²SCAN+U+rVV10 (U = 3 eV on W), with Bader's analysis of the density", "program": "our DFT code", "known_error": "In our tests on over 100 crystals, our DFT code's and VASP's mean charges of an element differed by 0.01 e in the median, and by about 0.3 e at most, in perchlorates, where our DFT code's match a calculation with all the electrons."}, "notes": ["Sites are numbered by element in the order of the structure's list, and are given only where an element's atoms differ by 0.05 e or more.", "A Bader charge is not an oxidation state: in a salt it's usually smaller, and in an alloy it also counts how the atoms share the space.", "Our own script averages the atoms' charges, and gives any maximum of the density on a bond between two like atoms of a non-metal or metalloid to those atoms.", "The values leave out spin–orbit coupling.", "The remaining notes are on the crystal's structure and ground state.", "In our tests on five chlorides and bromides, the gap in r²SCAN with a U was up to 1.5 eV too narrow."], "structure": {"cell": {"a": 6.046, "b": 6.883, "c": 8.181, "alpha": 75.89, "beta": 68.71, "gamma": 86.11}, "sites": [["W", "2i", 0.1393, 0.2599, 0.2819], ["S", "2i", 0.3118, 0.5376, 0.203], ["Cl", "2i", 0.0792, 0.2338, 0.0277], ["Cl", "2i", 0.1208, 0.1565, 0.5819], ["Cl", "2i", 0.2511, 0.655, 0.6042], ["Cl", "2i", 0.4514, 0.0488, 0.2136]], "relaxed_in": "r²SCAN+U+rVV10 (U = 3 eV on W)", "starting_structure": "a calculated one from the Materials Project"}, "values": {"mean_charges_e": {"W": 2.25, "S": -0.31, "Cl": -0.48}, "charges_of_unlike_sites_e": {"Cl1": -0.47, "Cl2": -0.52, "Cl3": -0.48, "Cl4": -0.47}, "mean_basin_volumes_Å3": {"W": 12.1, "S": 28.7, "Cl": 28.2}}, "ground_state": {"method": "r²SCAN+U+rVV10", "program": "our DFT code", "energy_above_hull_meV_per_atom": 42, "magnetic_order": "none"}, "run_times": {"this_property": ["Our DFT code, r²SCAN+U+rVV10 single point with Bader charges (12 atoms, 144 k-points): 23 s on 16 vCPUs (Intel Xeon)."]}}